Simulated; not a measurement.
{"formula": "CuMgCoF6", "space_group": "C2/c", "property": "effective masses", "method": {"name": "r²SCAN+U without spin–orbit coupling or phonons, as the bare bands' conductivity masses, averaged over each edge's carriers at 300 K", "program": "The DFT code and BoltzTraP2 26.3.1"}, "notes": ["A carrier's mass is the harmonic mean over directions.", "The distance to the next band is the least at one k-point, among the states within 0.1 eV of the edge.", "A density-of-states mass is that of one band with both spins which would hold as many carriers.", "The moments are held in their order, which a real crystal may have lost at 300 K. Another order, even of nearly the same energy, can halve or double a heavy mass.", "These masses can depend strongly on the U, and with the same U two codes differed by a quarter in one of our tests. Real carriers in such a crystal may hop as small polarons, which are left out.", "Coordinates of k are in the reciprocal axes of the conventional cell.", "The remaining notes are on the crystal's structure and ground state.", "r²SCAN+U can choose the wrong magnetic order, or give one to a crystal that really has none."], "caution": "Some of these results are doubtful; see the notes after them.", "values": {"electron_mass_mₑ": 8.3, "electron_masses_by_direction_mₑ": {"at 26° from [101]": 4.0, "at 4° from [10−1]": 12, "along b": 35}, "electron_density_of_states_mass_mₑ": 7.6, "effective_density_of_conduction_states_at_300_K_per_cm3": 5.3e+20, "conduction_bottom_at": "near k = (0.37, 0.01, 0.27)", "distance_to_the_next_conduction_band_of_its_spin_eV": 0.01, "distance_to_the_conduction_bottom_of_the_other_spin_eV": 2.64, "hole_mass_mₑ": 11, "hole_masses_by_direction_mₑ": {"at 7° from [101]": 7.1, "along b": 9.4, "at 23° from [10−1]": 34}, "hole_density_of_states_mass_mₑ": 8.2, "effective_density_of_valence_states_at_300_K_per_cm3": 5.9e+20, "valence_top_at": "near k = (0.24, 0, −0.3)", "distance_to_the_next_valence_band_of_its_spin_eV": 0.0, "distance_to_the_valence_top_of_the_other_spin_eV": 0.27}, "structure": {"cell": {"a": 5.109, "b": 8.927, "c": 8.786, "beta": 91.08}, "sites": [["Cu", "4a", 0, 0, 0], ["Mg", "4e", 0, 0.3213, 0.25], ["Co", "4e", 0, 0.6545, 0.25], ["F", "8f", 0.1554, 0.1525, 0.375], ["F", "8f", 0.1718, 0.4864, 0.3708], ["F", "8f", 0.1814, 0.1826, 0.8654]], "relaxed_in": "r²SCAN+U (U = 2.3 eV on Co)", "starting_structure": "a calculated one from the Alexandria database"}, "ground_state": {"method": "r²SCAN+U", "program": "dft", "energy_above_hull_meV_per_atom": 59, "magnetic_order": "ferrimagnetic", "kind_of_order_is_decided_in_this_method": false}, "notes_on_the_results": {"notes": ["HSE06 puts the valence top at Γ, so the holes' masses may differ from these.", "The gap of these bands, 1.00 eV, is well under HSE06's, 3.25, but HSE06 can overstate the gaps of such compounds, so either may be the nearer.", "The remaining notes are on the crystal's structure and ground state.", "The crystal's relaxation began in space group P-31c with 18 atoms in the primitive cell, and didn't keep that symmetry.", "The magnetic order is undecided, since the lowest states are too close to rank with confidence.", "The crystal has moments on Cu, which has no U, and in our tests on such compounds the gap in r²SCAN+U was typically a third of HSE06's."], "on_the_method": {"known_error": "We have no test on magnets or on bands as narrow as its electrons' and holes', whose masses depend strongly on the functional and the U, and whose real carriers often hop as small polarons."}}, "run_times": {"this_property": ["r²SCAN+U single point with band energies, 6 runs (18 atoms, 180 k-points, spin-polarised): from 16 s (bands at 2 k-points) to 49 s (bands at 320 k-points) on 16 vCPUs (AMD EPYC), summing to 3.2 min.", "BoltzTraP2, band interpolation and Boltzmann transport (18 atoms, 8 bands, 381 irreducible k-points): 10 s on 4 vCPUs (AMD EPYC).", "Together these used 52 vCPU-minutes."]}}